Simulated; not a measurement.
{"formula": "BaScAu2Sb2", "space_group": "P-3m1", "property": "Mössbauer parameters", "of": {"nucleus": "121Sb"}, "method": {"name": "r²SCAN+rVV10", "program": "dft", "known_error": "In our tests its isomer shifts missed 16 measured ones by 0.5 mm/s on average, and its quadrupole couplings missed 83 measured ones of various elements, three of them Sb's, by 10% in the median."}, "notes": ["The parameters are for atoms at rest. Velocities are for the γ ray of 37.13 keV. The coupling is eQVzz, for the ground level's tabulated quadrupole moment Q of −543 mb (Stone, IAEA, INDC(NDS)-0833, 2021).", "The isomer shift is against InSb, from the density at the nucleus by a straight line that is fitted to the measured shifts of 16 sites. In our tests that line put InSb itself at +0.47 mm/s, and not at zero. How well it ranks similar crystals hasn't been tested.", "Spin–orbit coupling is left out, which can move the gradients at and beside Au and Sb. In our tests it moved some heavy elements' by next to nothing, and Bi's in Bi₂Se₃ by over half."], "values": {"sites": {"Sb": {"isomer_shift_mm_per_s": 1.07, "quadrupole_coupling_mm_per_s": 3.96, "Vzz_1e21_V_per_m2": -9.04, "asymmetry": 0, "Vzz_axis": "along c"}}}, "structure": {"cell": {"a": 4.63, "c": 8.331}, "sites": [["Ba", "1a", 0, 0, 0], ["Sc", "1b", 0, 0, 0.5], ["Au", "2d", "1/3", "2/3", 0.3385], ["Sb", "2d", "1/3", "2/3", 0.7301]], "relaxed_in": "r²SCAN+rVV10", "starting_structure": "a calculated one from the Alexandria database"}, "ground_state": {"method": "r²SCAN+rVV10", "program": "dft", "energy_above_hull_meV_per_atom": 92, "magnetic_order": "none"}, "notes_on_the_results": {"notes": ["By Löwdin's projections, Sb's valence shell holds 1.60 s and 3.92 p electrons, of which the p orbital along the axis of Vzz holds 1.36 electrons, and the two across it 1.28 each on average. These counts move charge from anions to cations, so they compare only between sites with like neighbours, and to about 0.03 electron. In our tests an imbalance of under 0.2 electron followed the gradient poorly. In a few test crystals an s electron was worth about −19 mm/s of shift, and a p electron +1."]}, "run_times": {"this_property": ["r²SCAN+rVV10 single point with electric field gradients, 2 runs (6 atoms): 7 s (1,536 k-points) and 12 s (3,000 k-points) on 16 vCPUs.", "r²SCAN+rVV10 single point (6 atoms, 648 k-points): 23 s on 4 vCPUs (Intel Xeon).", "Together these used 6.6 vCPU-minutes."]}}